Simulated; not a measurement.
{"formula": "Sr2CoRuO6", "space_group": "C2/m", "property": "relaxed structure and formation energy", "method": {"name": "r²SCAN+U (U = 2.3 eV on Co)", "program": "dft", "known_error": "On oxides and halides with a U in our tests, it missed measured formation enthalpies by 0.03 eV per atom and volumes by 1% on average. Its competing phases and elements may have used any of our builds. Put on one zero, their energies agreed within 0.13 meV per atom in nine of ten, but about one magnetic run in fifty ended in another state."}, "notes": ["A learned potential took the relaxation's first steps, and DFT finished it. No distortion of lower symmetry was looked for, except any that an order of spins or orbitals brings, so the crystal may be unstable against one.", "The hull is built from a list of measured and predicted phases of these elements, in the same method. Most of those were relaxed by a learned potential and then loosely by DFT, which in a few left the potential's cell as it was.", "The energies of the metals with a U, and of O₂, F₂ and Cl₂, each have a shift that is fitted to measured formation enthalpies.", "A label such as O1 counts that element's sites, in the structure's order.", "The formation energy is relative to fcc Sr (ferromagnetic in r²SCAN, unlike the real metal; the moments lower that metal by about 8 meV per Sr atom), Co's fitted energy, hcp Ru and O₂'s fitted energy.", "A non-collinear magnetic order, of which none was calculated, may be lower.", "Its gap is called direct or indirect in the zone of the magnetic cell, which is twice as large as the crystal's primitive cell and folds its bands.", "The calculation leaves out spin–orbit coupling, which is strong on Ru, and can change or remove the moments, and with them the order and any gap.", "r²SCAN+U can choose the wrong magnetic order, or give one to a crystal that really has none.", "With a U, an order of the d orbitals can distort a crystal far more than it really does."], "caution": "Some of these results are doubtful; see the notes after them.", "structure": {"cell": {"a": 7.563, "b": 8.01, "c": 5.456, "beta": 133.59}, "sites": [["Sr", "4g", 0, 0.2493, 0], ["Co", "2c", 0, 0, 0.5], ["Ru", "2d", 0, 0.5, 0.5], ["O", "4h", 0, 0.2575, 0.5], ["O", "4i", 0.2135, 0, 0.4365], ["O", "4i", 0.2884, 0, 0.0131]], "relaxed_in": "r²SCAN+U (U = 2.3 eV on Co)", "before_relaxation": {"source": "a calculated one from the Materials Project", "space_group": "R-3", "cell": {"a": 5.641, "c": 13.649}, "sites": [["Sr", "6c", 0, 0, 0.2496], ["Co", "3a", 0, 0, 0], ["Ru", "3b", 0, 0, 0.5], ["O", "18f", 0.01, 0.4662, 0.248]]}}, "values": {"formation_energy_eV_per_atom": -2.127, "energy_above_hull_meV_per_atom": 0, "band_gap_eV": 0.68, "gap_is_direct": false, "least_direct_gap_eV": 0.71, "density_g_per_cm3": 5.98, "volume_Å3_per_atom": 11.97, "magnetic_order": "antiferromagnetic", "kind_of_order_is_decided_in_this_method": false, "net_moment_μB_per_formula_unit": 0.0, "dimensions_of_bonding": 3, "is_polar": false, "nearest_neighbours_Å": {"Co–O": 1.87, "Ru–O": 1.94, "Sr–O": 2.6}, "neighbours": {"Sr": "12 O at 2.60 to 3.00 Å [SrO₁₂ cuboctahedron]", "Co": "6 O (2 at 1.87, 2 at 2.04 and 2 at 2.06 Å) [CoO₆ octahedron, uneven bonds]", "Ru": "6 O at 1.94 Å [RuO₆ octahedron]", "O1": "1 Ru at 1.94 Å, 1 Co at 2.06 Å (Ru–O–Co 180°) and 4 Sr (2 at 2.73 and 2 at 2.74 Å)", "O2": "1 Co at 1.87 Å, 1 Ru at 1.94 Å (Co–O–Ru 165°) and 4 Sr (2 at 2.64 and 2 at 3.00 Å)", "O3": "1 Ru at 1.94 Å, 1 Co at 2.04 Å (Ru–O–Co 166°) and 4 Sr (2 at 2.60 and 2 at 2.92 Å)"}, "shortest_distances_of_other_pairs_Å": {"Sr–Co": 3.38, "Sr–Ru": 3.39, "Sr–Sr": 3.78, "Co–Ru": 3.78}, "lowest_mixture_of_other_formulas": [{"formula": "Sr4Ru2O9", "space_group": "P321", "share_of_atoms": 0.375, "formation_energy_eV_per_atom": -2.408, "structure_is_from": "the Materials Project"}, {"formula": "Sr3CoRu2O9", "space_group": "P-3m1", "share_of_atoms": 0.375, "formation_energy_eV_per_atom": -2.175, "structure_is_from": "Alexandria"}, {"formula": "SrCo3O6", "space_group": "C2", "share_of_atoms": 0.25, "formation_energy_eV_per_atom": -1.619, "structure_is_by_analogy": true}], "energy_above_that_mixture_meV_per_atom": -4}, "notes_on_the_results": {"notes": ["The crystal's relaxation began in space group R-3 with 10 atoms in the primitive cell, and didn't keep that symmetry.", "Through its 12 O, Sr shares faces with 6 Sr, 4 Co and 4 Ru, and corners with 12 Sr. Through its 6 O, Co shares faces with 8 Sr, and corners with 6 Ru. Through its 6 O, Ru shares faces with 8 Sr, and corners with 6 Co.", "No other structure of this formula was found to lie lower.", "Occupations of the d shells' natural orbitals, out of 1 for each spin, with U = 2.3 eV on Co: Co, majority 1.00 × 3, 0.99, 0.98 and minority 0.99, 0.34, 0.24, 0.21, 0.18.", "The electrons with a U may settle in several states, and this is the lowest that a search found in this cell. The orbitals with a U have less symmetry than the starting structure, and the atoms were free to follow.", "The crystal has moments on Ru, which has no U, and in our tests on such compounds the gap in r²SCAN+U was typically a third of HSE06's."]}, "run_times": {"relaxation_and_ground_state": ["r²SCAN+U single point, 6 runs (spin-polarised): from 10 s (10 atoms, 4×4×4 k-mesh) to 2.8 min (20 atoms, 108 k-points, light settings) on 4 vCPUs, summing to 7.1 min.", "r²SCAN+U single point, 2 runs (spin-polarised, light settings): 18 s (20 atoms, 108 k-points) and 24 s (10 atoms, 162 k-points) on 16 vCPUs (AMD EPYC).", "r²SCAN+U search for the lowest filling of the orbitals, 3 runs (spin-polarised, light settings): from 34 s (20 atoms, 12 k-points) to 2.9 min (10 atoms, 3×3×3 k-mesh) on 4 vCPUs, summing to 6.1 min.", "r²SCAN+U single point, 12 runs: from 7 s (20 atoms, 24 k-points, spin-polarised, light settings) to 6.3 min (20 atoms, 168 k-points, spin-polarised) on 4 vCPUs, summing to 13 min.", "r²SCAN+U single point, 15 runs (spin-polarised): from 7 s (10 atoms, 6×6×6 k-mesh, light settings) to 44 s (10 atoms, 9×9×9 k-mesh) on 16 vCPUs, summing to 5.2 min.", "r²SCAN+U relaxation (10 atoms, 7×7×7 k-mesh, spin-polarised, 9 steps): 3.2 min on 4 vCPUs (AMD EPYC 9R45).", "r²SCAN+U relaxation (20 atoms, 96 k-points, spin-polarised, 13 steps): 18 min on 32 vCPUs (AMD EPYC).", "r²SCAN+U relaxation, with its SCF unconverged (20 atoms, 96 k-points, spin-polarised): 4.0 min on 16 vCPUs (Intel Xeon).", "r²SCAN+U relaxation, 2 runs: 29 s (10 atoms, 7×7×7 k-mesh, 7 steps) and 55 s (20 atoms, 72 k-points, spin-polarised, 8 steps) on 4 vCPUs (Intel Xeon 6975P-C).", "r²SCAN+U relaxation, 5 runs (spin-polarised): from 38 s (10 atoms, 9×9×9 k-mesh, 2 steps) to 2.6 min (10 atoms, 9×9×9 k-mesh, 8 steps) on 16 vCPUs (AMD EPYC), summing to 6.6 min.", "r²SCAN+U relaxation (20 atoms, 216 k-points, spin-polarised, 2 steps): 5 s on one H100 GPU.", "r²SCAN+U single point with band energies (20 atoms, 216 k-points, bands at 276 k-points, spin-polarised): 41 s on 16 vCPUs (AMD EPYC).", "r²SCAN+U single point with band energies (20 atoms, 216 k-points, bands at 75 k-points, spin-polarised): 4 s on one H100 GPU.", "r²SCAN+U single point with band energies (20 atoms, 216 k-points, bands at 15 k-points, spin-polarised): 2.1 min on 4 vCPUs (Intel Xeon Platinum 8488C).", "Together these used 16 vCPU-hours and 9 s of an H100."]}}